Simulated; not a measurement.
{"formula": "ThO2", "space_group": "Fm-3m", "property": "relaxed structure and ground state", "method": {"name": "LAK", "program": "VASP 6.6.1", "in_general": "The crystal is relaxed with density functional theory in VASP, a plane-wave PAW code, using LAK, a meta-GGA functional, with spin. DFT starts from a learned potential's guess (PET-MAD or PET-OMat) where that lies near the starting structure, and from the starting structure too where the guess goes far. A few collinear magnetic orders are tried wherever a moment survives, and the relaxation keeps the starting symmetry unless such an order lowers it. All this is at 0 K, for perfectly ordered crystals, without zero-point energy, spin–orbit coupling, a Hubbard U or long-range dispersion forces. VASP gives the energies, forces and stresses, and our own optimiser moves the atoms and the cell, with the stress corrected for the finite cutoff."}, "notes": ["Thorium has no stable isotope, so this crystal is radioactive."], "structure": {"cell": {"a": 5.655}, "sites": [["Th", "4a", 0, 0, 0], ["O", "8c", 0.25, 0.25, 0.25]], "relaxed_in": "LAK", "starting_structure": "a measured one from the Crystallography Open Database", "before_relaxation": {"space_group": "Fm-3m", "cell": {"a": 5.592}, "sites": [["Th", "4a", 0, 0, 0], ["O", "8c", 0.25, 0.25, 0.25]]}}, "values": {"volume_Å3_per_atom": 15.07, "density_g_per_cm3": 9.7, "formation_energy_eV_per_atom": -4.252, "band_gap_eV": 4.95, "least_direct_gap_eV": 5.03, "magnetic_order": "none"}, "measured": ["Measured at an unlisted temperature: a = 5.592 Å (Hund and Dürrwächter, Zeitschrift für anorganische und allgemeine Chemie 265, 67, 1951; COD 1541590). The relaxed volume is 3.4% larger."], "notes_on_the_results": {"notes": ["Relaxed ThO₂: space group Fm-3m, 3 atoms in the primitive cell, 15.07 Å³ per atom, 9.70 g/cm³", "Neighbours: Th has 8 O at 2.45 Å [ThO₈ cube]. O has 4 Th at 2.45 Å. The shortest Th–Th distance is 4.00 Å.", "Formation energy: −4.252 eV per atom, from fcc Th (space group Fm-3m) and O₂ molecules.", "Magnetism: no moments survive from a start with parallel spins.", "Band gap (LAK): 4.95 eV, indirect, from a point near k = (0.52, 0.52, 0) to a point near k = (0.67, 0.67, 0). At their nearest, the two edges' k-points lie 0.23 Å⁻¹ apart. The least direct gap is 5.03 eV, at a point near k = (0.6, 0.6, 0). Here k is in the reciprocal axes of the conventional cell."]}, "run_times": {"this_calculation": ["VASP, LAK single point, 2 runs (3 atoms): 26 s (432 k-points) and 36 s (5×5×5 k-mesh, spin-polarised, light settings) on 4 vCPUs (AMD EPYC).", "The learned potential PET-OMat, finite-difference Hessian to precondition DFT's relaxation (3 atoms): 10 s on 4 vCPUs (AMD EPYC).", "VASP, LAK relaxation (3 atoms, 5×5×5 k-mesh, 3 steps): 56 s on 4 vCPUs (AMD EPYC).", "VASP, LAK single point with band energies (3 atoms, 6×6×6 k-mesh, bands at 114 k-points): 91 s on 4 vCPUs (AMD EPYC).", "Together these used 15 vCPU-minutes."]}}